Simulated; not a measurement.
{"formula": "Sc(IO3)3", "space_group": "R-3", "property": "one free layer's structure and bands, and the energy to peel it off the crystal", "method": {"name": "r²SCAN+rVV10, with HSE06 for the gap that is marked so", "program": "dft", "known_error": "In our tests its exfoliation energies lay within the wide scatter of measurements for three crystals and 35% under the one measurement for a fourth, the gaps of 11 monolayers were on average a fifth narrower than tunnelling spectra give on a substrate (which itself narrows them), and the ionisation energies of three dichalcogenides were within 0.15 eV of the usual values on a substrate, so that with the narrow gaps their affinities came out 0.4 to 0.6 eV too large, while wide-gap BN's ionisation energy was 1.5 eV too small. Those tests were all without HSE06."}, "notes": ["The layer's other figures leave out spin–orbit coupling.", "The shortest contact between the crystal's layers is O–O.", "The layer was relaxed with about 14 Å of vacuum between its images, keeping its symmetry, and wasn't tested for distortions or unstable vibrations. Its cell is converged to about 0.3% by its stress, with any steps made between relaxations in fixed cells.", "The space group and the ground state are the bulk crystal's, as are the sizes of the errors in the later notes, though their warnings about the method hold for the layer too.", "The remaining notes are on the crystal's structure and ground state.", "The gap in r²SCAN+rVV10 is typically 20 to 30% too narrow, by our tests."], "caution": "Some of these results are doubtful; see the notes after them.", "values": {"exfoliation_energy_meV_per_Å2": 35.8, "exfoliation_energy_meV_per_atom": 113, "layer_band_gap_eV": 4.68, "layer_gap_is_direct": null, "layer_least_direct_gap_eV": 4.72, "layer_least_direct_gap_at": "a point 0.5 of the way from Γ to M", "layer_band_gap_hse06_eV": 5.73, "layer_band_gap_with_spin_orbit_eV": 4.61, "layer_ionisation_energy_eV": 7.21, "layer_electron_affinity_eV": 2.53, "layer_magnetic_order": "none", "layer_thickness_between_outermost_nuclei_Å": 2.61, "layer_strain_when_freed_percent": 0.5, "layer_spacing_in_the_crystal_Å": 4.63, "shortest_contact_between_layers_Å": 2.77}, "structure": {"free_layer": {"layer_group_in_its_standard_setting": "p-3", "cell": {"a": 9.777, "b": 9.777, "gamma": 120.0}, "columns": ["element", "x", "y", "height_Å"], "atoms": [["Sc", 0.6667, 0.3333, -0.112], ["Sc", 0.3333, 0.6667, 0.112], ["I", 0.0026, 0.2931, -1.085], ["I", 0.2905, 0.9974, -1.085], ["I", 0.7069, 0.7095, -1.085], ["I", 0.2931, 0.2905, 1.085], ["I", 0.7095, 0.0026, 1.085], ["I", 0.9974, 0.7069, 1.085], ["O", 0.4873, 0.1643, -1.307], ["O", 0.677, 0.5127, -1.307], ["O", 0.8357, 0.323, -1.307], ["O", 0.1538, 0.4987, -1.114], ["O", 0.3449, 0.8462, -1.114], ["O", 0.5013, 0.6551, -1.114], ["O", 0.0115, 0.7544, -0.684], ["O", 0.2456, 0.2571, -0.684], ["O", 0.7429, 0.9885, -0.684], ["O", 0.2571, 0.0115, 0.684], ["O", 0.7544, 0.7429, 0.684], ["O", 0.9885, 0.2456, 0.684], ["O", 0.4987, 0.3449, 1.114], ["O", 0.6551, 0.1538, 1.114], ["O", 0.8462, 0.5013, 1.114], ["O", 0.1643, 0.677, 1.307], ["O", 0.323, 0.4873, 1.307], ["O", 0.5127, 0.8357, 1.307]], "relaxed_in": "r²SCAN+rVV10"}, "bulk_crystal": {"cell": {"a": 9.724, "c": 13.904}, "sites": [["Sc", "6c", 0, 0, 0.1752], ["I", "18f", 0.0043, 0.296, 0.5816], ["O", "18f", 0.0247, 0.7558, 0.5456], ["O", "18f", 0.0267, 0.1835, 0.2669], ["O", "18f", 0.0363, 0.195, 0.9073]], "relaxed_in": "r²SCAN+rVV10", "starting_structure": "a measured one from the Crystallography Open Database"}}, "ground_state": {"method": "r²SCAN+rVV10", "program": "dft", "energy_above_hull_meV_per_atom": 0, "magnetic_order": "none"}, "notes_on_the_results": {"notes": ["The layer's gap comes out indirect, with its valence top at Γ and its conduction bottom at a point 0.7 of the way from Γ to M, but by under 0.1 eV, too little for the method to settle.", "In HSE06, by the DFT code, at the same positions and without spin–orbit coupling, the layer's gap is 5.73 eV, direct or nearly so. The crystal's gap in HSE06 is 5.27 eV.", "In the DFT code's r²SCAN+rVV10, the layer's gap is 4.61 eV with spin–orbit coupling and 4.68 eV without."]}, "run_times": {"this_property": ["r²SCAN+rVV10 single point, 8 runs (26 atoms, 54 k-points): 6 to 15 s each on 16 vCPUs (AMD EPYC), summing to 66 s.", "r²SCAN+rVV10 single point, 3 runs (26 atoms, 9 k-points, cell with vacuum): 16 to 23 s each on 4 vCPUs (AMD EPYC), summing to 59 s.", "r²SCAN+rVV10 relaxation in a fixed cell, 3 runs (26 atoms, 9 k-points, cell with vacuum): from 13 s (5 steps) to 17 s (8 steps) on 16 vCPUs (AMD EPYC), summing to 44 s.", "r²SCAN+rVV10 single point with band energies, 4 runs (26 atoms, 9 k-points, cell with vacuum): from 18 s (bands at 21 k-points) to 38 s (bands at 44 k-points) on 16 vCPUs (AMD EPYC), summing to 1.8 min.", "HSE06 single point with band energies (26 atoms, 4 k-points, bands at 3 k-points, cell with vacuum): 41 s on 32 vCPUs (AMD EPYC).", "HSE06 single point with band energies (26 atoms, 3×3×3 k-mesh, bands at 6 k-points): 44 s on 16 vCPUs (AMD EPYC).", "r²SCAN+rVV10+SOC single point with band energies (26 atoms, 9 k-points, bands at 10 k-points, cell with vacuum): 55 s on 16 vCPUs (AMD EPYC).", "Together these used 1.8 vCPU-hours."]}}